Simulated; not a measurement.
{"formula": "Na3Tb2ScTe6", "space_group": "C2/m", "property": "relaxed structure and formation energy", "method": {"name": "r²SCAN+rVV10", "program": "our DFT code"}, "notes": ["A learned potential took the relaxation's first steps, and DFT finished it. No distortion of lower symmetry was looked for, except any that an order of spins or orbitals brings, so the crystal may be unstable against one.", "The values with spin–orbit coupling rest on a further run, with no atom moved. All the others leave it out. In our tests on six compounds, our DFT code and VASP differed by 0.01 eV per atom on average in the coupling's effect on the formation energy.", "The hull is built from a list of measured and predicted phases of these elements, in the same method. Most of those were relaxed by a learned potential and then loosely by DFT, which in a few left the potential's cell as it was.", "A label such as Na1 counts that element's sites, in the structure's order.", "The formation energy is relative to bcc Na, hcp Tb (taken without spin, though weak 5d moments would lower that metal by about 20 meV per atom in r²SCAN with 4f frozen), hcp Sc (ferromagnetic in r²SCAN+rVV10, unlike the real metal; the moments lower that metal by about 40 meV per Sc atom) and trigonal Te.", "Our list of phases has no other structure of this formula, so none was compared.", "Tb is calculated as trivalent, with its 4f electrons held in the core, so their moment and levels are left out. Its PAW file is pslibrary's, regenerated with an added f projector that was set by agreement with VASP.", "Holding 4f in the core leaves false steps in formation energy from one lanthanide to the next. The energy above the hull mostly cancels these steps. A frozen 4f shell overstates the lanthanides' contraction. In our r²SCAN tests against measured cells, insulators' volumes were typically 2% too large with Pr or Nd and 1 to 2% too small with Dy to Tm, against 0.5% too large with Y, La or Lu.", "The gap in r²SCAN+rVV10 is typically 20 to 30% too narrow, by our tests.", "With spin–orbit coupling a gap in r²SCAN+rVV10 is usually too narrow, so it needn't be nearer the real one than the gap without.", "Its values with spin–orbit coupling are our DFT code's without it, plus the changes that VASP finds in r²SCAN, since our DFT code can't add it with our PAW files that hold 4f electrons in the core."], "structure": {"cell": {"a": 7.521, "b": 13.028, "c": 7.829, "beta": 108.71}, "sites": [["Na", "2a", 0, 0, 0], ["Na", "4g", 0, 0.3292, 0], ["Tb", "4h", 0, 0.1661, 0.5], ["Sc", "2d", 0, 0.5, 0.5], ["Te", "4i", 0.2563, 0, 0.732], ["Te", "8j", 0.238, 0.3391, 0.7318]], "relaxed_in": "r²SCAN+rVV10", "before_relaxation": {"source": "a calculated one from the Alexandria database", "space_group": "C2/m", "cell": {"a": 7.581, "b": 13.133, "c": 7.969, "beta": 108.55}, "sites": [["Na", "2a", 0, 0, 0], ["Na", "4g", 0, 0.3293, 0], ["Tb", "4h", 0, 0.166, 0.5], ["Sc", "2d", 0, 0.5, 0.5], ["Te", "4i", 0.2558, 0, 0.7288], ["Te", "8j", 0.2366, 0.3393, 0.7284]]}}, "values": {"formation_energy_eV_per_atom": -1.514, "energy_above_hull_meV_per_atom": 6, "band_gap_eV": 1.23, "gap_is_direct": false, "least_direct_gap_eV": 1.89, "density_g_per_cm3": 5.47, "volume_Å3_per_atom": 30.27, "magnetic_order_without_4f_moments": "none", "formation_energy_with_spin_orbit_eV_per_atom": -1.5, "band_gap_with_spin_orbit_eV": 0.94, "least_direct_gap_with_spin_orbit_eV": 1.59, "dimensions_of_bonding": 3, "is_polar": false, "nearest_neighbours_Å": {"Sc–Te": 2.97, "Tb–Te": 3.07, "Na–Te": 3.17}, "neighbours": {"Na1": "6 Te (4 at 3.17 and 2 at 3.27 Å) [NaTe₆ octahedron, angles 83 to 97°]", "Na2": "6 Te (2 at 3.17, 2 at 3.20 and 2 at 3.23 Å) [NaTe₆ octahedron, angles 82 to 96°]", "Tb": "6 Te (2 at 3.07 and 4 at 3.08 Å) [TbTe₆ octahedron, angles 86 to 92°]", "Sc": "6 Te at 2.97 Å [ScTe₆ octahedron]", "Te1": "1 Sc at 2.97 Å, 2 Tb at 3.07 Å and 3 Na (2 at 3.20 and 1 at 3.27 Å)", "Te2": "1 Sc at 2.97 Å, 2 Tb at 3.08 Å and 3 Na (2 at 3.17 and 1 at 3.23 Å)"}, "lowest_mixture_of_other_formulas": [{"formula": "NaTbTe2", "space_group": "R-3m", "share_of_atoms": 0.667, "formation_energy_eV_per_atom": -1.575, "structure_is_by_analogy": true}, {"formula": "NaScTe2", "space_group": "R-3m", "share_of_atoms": 0.333, "formation_energy_eV_per_atom": -1.409, "structure_is_by_analogy": true}], "energy_above_that_mixture_meV_per_atom": 6}, "notes_on_the_results": {"notes": ["Through its 6 Te, each Na shares edges with 6 Na, 4 Tb and 2 Sc, and corners with 4 Tb and 2 Sc. Through its 6 Te, Tb shares edges with 6 Na, 3 Tb and 3 Sc, and corners with 6 Na. Through its 6 Te, Sc shares edges with 6 Na and 6 Tb, and corners with 6 Na.", "No moments survive from a start with parallel spins.", "The band gap is indirect, from Γ to the zone-boundary point k = (0, 1, 0). The least direct gap lies at a point near k = (0, 0.73, 0). Here k is in the reciprocal axes of the conventional cell.", "In VASP's r²SCAN, the gap with spin–orbit coupling is 0.96 eV, against 1.26 eV without it. Its band edges weren't searched for again with spin–orbit coupling, so its gap with that may be too wide."], "on_the_method": {"known_error": "On compounds with a large volume per atom in our tests, it missed measured formation enthalpies by 0.06 eV per atom and volumes by 1.7% on average. Its competing phases and elements may have used any of our builds. Put on one zero, their energies agreed within 0.13 meV per atom in nine of ten, but about one magnetic run in fifty ended in another state."}}, "run_times": {"relaxation_and_ground_state": ["The learned potential PET-OMat, first guess at the structure, which DFT may not use (12 atoms): 10 s on 4 vCPUs (AMD EPYC).", "Our DFT code, r²SCAN+rVV10 single point (12 atoms, 3×3×3 k-mesh, spin-polarised): 26 s on 4 vCPUs (Intel Xeon).", "Our DFT code, r²SCAN+rVV10 single point (12 atoms, 108 k-points): 12 s on 16 vCPUs (Intel Xeon).", "Our DFT code, r²SCAN+rVV10 relaxation (12 atoms, 3×3×3 k-mesh, 5 steps): 10 s on 16 vCPUs (Intel Xeon).", "Our DFT code, r²SCAN+rVV10 single point with band energies, 3 runs (12 atoms, 3×3×3 k-mesh): from 5 s (bands at 47 k-points) to 13 s (bands at 30 k-points) on 16 vCPUs, summing to 24 s."]}}